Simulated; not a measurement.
{"formula": "LaCuZnFeO6", "space_group": "Pc", "property": "altermagnetism and spin splitting", "method": {"name": "r²SCAN+U (U = 3 eV on Cu and 2.5 eV on Fe)", "program": "dft", "known_error": "Its classing of a given order agreed with a second analysis for all 137 antiferromagnets in our tests, so it is as sure as the calculated order and structure."}, "notes": ["In the calculated order, spins are opposed in all of the Fe–Fe pairs at 5.13 Å and in none at 5.34 Å. The real crystal's pattern can be another.", "The remaining notes are on the crystal's structure and ground state.", "In our tests on oxides, the gap in r²SCAN with a U missed measured ones by 0.5 eV on average, and was about as often too wide as too narrow.", "r²SCAN+U can choose the wrong magnetic order, or give one to a crystal that really has none."], "values": {"is_altermagnet": false, "largest_spin_moment_within_a_sphere_μB": 3.22, "best_other_order_less_best_altermagnet_meV_per_magnetic_atom": -10}, "structure": {"cell": {"a": 5.127, "b": 5.337, "c": 9.419, "beta": 120.23}, "sites": [["La", "2a", 0, 0.2229, 0], ["Cu", "2a", 0.2431, 0.2483, 0.7501], ["Zn", "2a", 0.4258, 0.2819, 0.4862], ["Fe", "2a", 0.7203, 0.2555, 0.2478], ["O", "2a", 0.0552, 0.4935, 0.8132], ["O", "2a", 0.0839, 0.0318, 0.3045], ["O", "2a", 0.4053, 0.489, 0.6789], ["O", "2a", 0.445, 0.0406, 0.6764], ["O", "2a", 0.5875, 0.2751, 0.0316], ["O", "2a", 0.7818, 0.241, 0.4563]], "relaxed_in": "r²SCAN+U (U = 3 eV on Cu and 2.5 eV on Fe)", "starting_structure": "a calculated one from the Alexandria database"}, "ground_state": {"method": "r²SCAN+U", "program": "dft", "energy_above_hull_meV_per_atom": 155, "magnetic_order": "antiferromagnetic"}, "notes_on_the_results": {"notes": ["It isn't an altermagnet, since a translation takes one spin's atoms to the other's, which makes the two spins' bands the same at every k-point. Of the orders that were searched, the best altermagnet lies 10 meV per Fe higher. That compares the best order of each sort on the structure and k-points of the search's rougher runs, and so leaves out what each gains by relaxing."]}}